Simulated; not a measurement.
{"formula": "LaZn2Sb2", "space_group": "Cmcm", "property": "optical response and colour of a metal", "method": {"name": "r²SCAN", "program": "dft", "known_error": "In our tests on 21 metals, its reflectance near 633 nm missed the measured one by 4 percentage points in the median, but by 19 to 28 in copper, TiN and AuAl₂, and in an earlier test by 38 in VN."}, "notes": ["The spectrum is that of independent particles, without local fields or spin–orbit coupling. The free electrons' damping isn't calculated, but taken as 0.1 eV. The transitions between bands are smeared by 0.1 eV, and their lifetimes, which would smooth peaks and dips, are left out.", "A reflectance is a flat surface's at normal incidence, and the colour is that of its mirror reflection in daylight. They and ε are means over polarisations. The film is free-standing and has that mean ε, and the sunlight is AM1.5G. The sphere is far smaller than the wavelength, and a value for a range is a mean over photon energy.", "r²SCAN misplaces the f levels of La, so the transitions from or to them are unreliable.", "The lowest plasmon is taken as the first energy at which ε₁ rises through zero with an ε₂ under 2, or under 5 if that zero is sharp. The strongest peak of energy loss can lie far higher. Over 8 eV ε₁ often grazes zero, so the plasmon can be many eV wide, and another zero could have counted. Its energy hasn't been tested against measurement."], "values": {"unscreened_plasma_energy_of_free_electrons_eV": 4.4, "least_unscreened_plasma_energy_over_polarisations_eV": 1.15, "polarisation_of_plasmon_and_onset": "along a", "lowest_plasmon_eV": 13.9, "interband_onset_eV": null, "reflectance_percent": {"450 nm": 57, "550 nm": 56, "633 nm": 58, "650 nm": 57}, "permittivity_at_633_nm": {"ε1": 6.2, "ε2": 27}, "interband_ε2": {"0.5 eV": 42, "0.75 eV": 32, "1 eV": 21, "1.25 eV": 17, "1.5 eV": 18, "2 eV": 26, "3 eV": 19, "5 eV": 6.9}, "colour_CIELAB": {"L*": 80, "a*": 1, "b*": 0, "C*": 1}, "sunlight_absorbed_by_an_opaque_piece_percent": 42, "daylight_through_a_10_nm_film_percent": 17, "width_of_hyperbolic_range_eV": 0.12, "absorption_of_a_small_sphere_in_water_um2_per_um3": {"400 to 700 nm": 11, "700 to 1350 nm": 4.7}, "mean_interband_ε2_from_800_to_2500_nm": 25}, "structure": {"cell": {"a": 4.274, "b": 26.54, "c": 4.301}, "sites": [["La", "4c", 0, 0.1518, 0.25], ["Zn", "4c", 0, 0.5343, 0.25], ["Zn", "4c", 0, 0.973, 0.25], ["Sb", "4c", 0, 0.3936, 0.25], ["Sb", "4c", 0, 0.75, 0.25]], "relaxed_in": "r²SCAN", "starting_structure": "a calculated one from the Alexandria database"}, "ground_state": {"method": "r²SCAN", "program": "dft", "energy_above_hull_meV_per_atom": 118, "magnetic_order": "none"}, "notes_on_the_results": {"notes": ["The free electrons' plasma energy is 4.40 eV (5.4 along a, 1.2 along b and 5.3 along c). The plasmon is given for light polarised along a, where the crystal conducts best. That polarisation's ε₁ first rises through zero at 1.36 eV, but with an ε₂ of 19 that is too damped to count as a plasmon. The lowest zero that is sharp, or has little loss, is the plasmon at 13.90 eV.", "Up to 8 eV, the mean ε₂ of the transitions between bands has a local peak of 27 at 2.0 eV. For light polarised along a, the ε₂ of the transitions between bands is already over 1 at 0.3 eV, the lowest energy that is looked at, so no onset is given. A clear window, in which it stays under 1 just above the plasmon, is looked for only where the plasmon lies under 5 eV.", "At 633 nm, by axis, ε is −3.3 + 26i along a, 23 + 33i along b and −1.0 + 22i along c. Depending on the polarisation, it reflects 60% along a, 57% along b and 56% along c, a contrast of 4 points.", "The absorption of a small sphere of it in water has no strong, clear peak between 0.5 and 5 eV, but rises to 74 μm² per μm³ by 5 eV. The sphere's plasmon needs ε₁ near −3.5 and a small ε₂.", "From 0.73 eV to 0.85 eV the crystal is hyperbolic: ε₁ is negative for one polarisation and positive for another, and in both larger in size than ε₂. The loss matters least at 0.81 eV, where ε is −33 + 29i along a, 18 + 16i along b and −41 + 50i along c. Its lower end is set by the positive ε₁, and just beyond it ε is 18 + 18i along b. Its upper end is set by the negative ε₁, and just beyond it ε is −27 + 27i along a."]}, "run_times": {"this_property": ["r²SCAN single point with independent-particle optics (10 atoms, 240 k-points, 158 bands, k·p interpolation between the k-points): 2.1 min on 4 vCPUs (AMD EPYC)."]}}